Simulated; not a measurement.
{"formula": "Ba2RhAuGe", "space_group": "P4/nmm", "property": "optical response and colour of a metal", "method": {"name": "r²SCAN", "program": "dft", "known_error": "In our tests on 21 metals, its reflectance near 633 nm missed the measured one by 4 percentage points in the median, but by 19 to 28 in copper, TiN and AuAl₂, and in an earlier test by 38 in VN."}, "notes": ["The spectrum is that of independent particles, without local fields or spin–orbit coupling. The free electrons' damping isn't calculated, but taken as 0.1 eV. The transitions between bands are smeared by 0.1 eV, and their lifetimes, which would smooth peaks and dips, are left out.", "A reflectance is a flat surface's at normal incidence, and the colour is that of its mirror reflection in daylight. They and ε are means over polarisations. The film is free-standing and has that mean ε, and the sunlight is AM1.5G. The sphere is far smaller than the wavelength, and a value for a range is a mean over photon energy.", "r²SCAN puts the filled d bands of Au too high, so any transitions from them begin too low, in a true metal by some tenths of an eV.", "The lowest plasmon is taken as the first energy at which ε₁ rises through zero with an ε₂ under 2, or under 5 if that zero is sharp. The strongest peak of energy loss can lie far higher. Over 8 eV ε₁ often grazes zero, so the plasmon can be many eV wide, and another zero could have counted. Its energy hasn't been tested against measurement."], "structure": {"origin_choice": 2, "cell": {"a": 4.404, "c": 16.1}, "sites": [["Ba", "2c", 0.25, 0.25, 0.1681], ["Ba", "2c", 0.25, 0.25, 0.5937], ["Rh", "2a", 0.75, 0.25, 0], ["Au", "2c", 0.25, 0.25, 0.3812], ["Ge", "2c", 0.25, 0.25, 0.9265]], "relaxed_in": "r²SCAN", "starting_structure": "a calculated one from the Alexandria database"}, "values": {"unscreened_plasma_energy_of_free_electrons_eV": 1.79, "least_unscreened_plasma_energy_over_polarisations_eV": 1.43, "polarisation_of_plasmon_and_onset": "across c", "lowest_plasmon_eV": 9.53, "interband_onset_eV": null, "reflectance_percent": {"450 nm": 39, "550 nm": 41, "633 nm": 48, "650 nm": 50}, "permittivity_at_633_nm": {"ε1": -2.3, "ε2": 10}, "interband_ε2": {"0.5 eV": 52, "0.75 eV": 36, "1 eV": 23, "1.25 eV": 19, "1.5 eV": 14, "2 eV": 9.7, "3 eV": 4.7, "5 eV": 6.0}, "plasmonic_quality_−ε1/ε2_at_633_nm": 0.23, "colour_CIELAB": {"L*": 71, "a*": 4, "b*": 5, "C*": 7}, "sunlight_absorbed_by_an_opaque_piece_percent": 51, "daylight_through_a_10_nm_film_percent": 45, "width_of_hyperbolic_range_eV": 0.0, "absorption_of_a_small_sphere_in_water_um2_per_um3": {"400 to 700 nm": 31, "700 to 1350 nm": 8.8}, "mean_interband_ε2_from_800_to_2500_nm": 28}, "ground_state": {"method": "r²SCAN", "program": "dft", "energy_above_hull_meV_per_atom": 64, "magnetic_order": "none"}, "notes_on_the_results": {"notes": ["The free electrons' plasma energy is 1.79 eV (1.9 across c and 1.4 along c). The plasmon is given for light polarised across c, where the crystal conducts best. That polarisation's ε₁ first rises through zero at 0.34 eV, but with an ε₂ of 56 that is too damped to count as a plasmon. The lowest zero that is sharp, or has little loss, is the plasmon at 9.53 eV.", "Up to 8 eV, the mean ε₂ of the transitions between bands has a local peak of 6.0 at 5.0 eV. For light polarised across c, the ε₂ of the transitions between bands is already over 1 at 0.3 eV, the lowest energy that is looked at, so no onset is given. A clear window, in which it stays under 1 just above the plasmon, is looked for only where the plasmon lies under 5 eV.", "At 633 nm, depending on the polarisation, it reflects 51% across c and 42% along c, a contrast of 8 points by the unrounded values.", "Between 0.5 and 5 eV, a small sphere of it in water absorbs with its most prominent peak at 3.04 eV, where its cross-section for each volume is 50 μm² per μm³ and ε is −1.3 + 4.4i for the polarisation that absorbs most. The sphere's plasmon needs ε₁ near −3.5 and a small ε₂.", "From 2.36 eV to 3.17 eV, ε₁ is negative for one polarisation and positive for another, and that is the widest of several such stretches. But to count as hyperbolic it has to be larger in size than ε₂ in both, and no such range is 0.05 eV wide. Within that stretch it comes nearest at 2.88 eV, where ε is −2.7 + 5.9i across c and 2.4 + 3.9i along c."]}, "run_times": {"this_property": ["r²SCAN single point with independent-particle optics (10 atoms, 196 k-points, 98-point k-mesh for the optics, 185 bands, k·p interpolation between the k-points): 2.2 min on 4 vCPUs (Intel Xeon)."]}}